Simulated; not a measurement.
{"formula": "Ag2ZnNiF6", "space_group": "P-1", "property": "phonon spectrum", "method": {"name": "harmonic phonons by finite displacements in r²SCAN+U", "program": "Our DFT code for the forces and phonopy 4.13 for the interpolation, with our own scripts for the force constants and sums", "known_error": "In our tests of r²SCAN, 11 of 136 crystals with a measured structure had an imaginary mode, and in 7 crystals whose lowest mode was at 20i to 73i cm⁻¹, VASP's lay within 9 cm⁻¹ of it."}, "notes": ["The force constants are from frozen waves at 8 distinct wavevectors, on a superlattice that is at least 11 Å across.", "The LO–TO splitting is from Born charges and ε∞ found by perturbation theory in our DFT code with PBEsol+U, on the crystal as relaxed in PBEsol+U, with a U of 6.2 eV on Ni, so the longitudinal modes and the highest frequency are less sure than the rest.", "The zone's boundary is listed only where a wave doubles the cell.", "The dispersion's lines are in the reciprocal axes of the conventional cell, and run from Γ up to the wave that doubles the primitive cell. A point with * is interpolated, which is least sure for the lowest branches, and can make a real mode imaginary. At ζ = 0 the longitudinal modes have their shift for that direction.", "A negative frequency is an imaginary one.", "Wavevectors q are in the reciprocal axes of the conventional cell.", "The remaining notes are on the crystal's structure and ground state.", "The crystal's structure is within 0.1 Å of space group C2/m.", "In our tests on five chlorides and bromides, the gap in r²SCAN with a U was up to 1.5 eV too narrow. We have tested no fluoride, whose gap may be several eV too narrow.", "r²SCAN+U can choose the wrong magnetic order, or give one to a crystal that really has none."], "caution": "Some of these results are doubtful; see the notes after them.", "structure": {"cell": {"a": 5.557, "b": 5.554, "c": 5.568, "alpha": 119.73, "beta": 119.22, "gamma": 90.76}, "sites": [["Ag", "2i", 0.2562, 0.7493, 0.5053], ["Zn", "1a", 0, 0, 0], ["Ni", "1e", 0.5, 0.5, 0], ["F", "2i", 0.163, 0.2585, 0.9193], ["F", "2i", 0.295, 0.2947, 0.5023], ["F", "2i", 0.3016, 0.7993, 0.0005]], "relaxed_in": "r²SCAN+U (U = 2.4 eV on Ni)", "starting_structure": "a calculated one from the Alexandria database"}, "values": {"has_imaginary_modes": true, "most_imaginary_frequency_cm-1": -25, "most_imaginary_at": "q = (1/2, 1/2, 1/2)", "highest_frequency_cm-1": 518, "optical_frequencies_at_gamma_cm-1": [42, 57, 69, 79, 83, 95, 101, 124, 147, 173, 187, 188, 196, 220, 238, 240, 247, 252, 268, 284, 287, 330, 333, 424, 431, 442, 518], "frequencies_at_zone_boundary_cm-1": {"q = (1/2, 1/2, 1/2)": [-25, 49, 64, 80, 84, 85, 92, 102, 109, 125, 142, 159, 164, 170, 181, 195, 199, 203, 237, 242, 263, 298, 299, 332, 333, 421, 427, 438, 440, 492], "q = (0, 1/2, 1/2)": [39, 57, 59, 64, 67, 77, 89, 109, 126, 128, 153, 163, 174, 179, 183, 195, 206, 209, 224, 235, 253, 258, 304, 320, 381, 390, 390, 396, 501, 512], "q = (1/2, 0, 0)": [42, 53, 59, 62, 63, 83, 102, 106, 115, 137, 151, 163, 170, 172, 188, 190, 211, 221, 228, 230, 240, 257, 311, 318, 382, 387, 390, 398, 501, 511], "q = (1/2, 0, 1/2)": [45, 50, 60, 62, 77, 80, 103, 109, 144, 147, 158, 170, 176, 181, 187, 192, 198, 212, 216, 235, 264, 274, 285, 296, 386, 390, 393, 401, 496, 509], "q = (0, 1/2, 0)": [45, 49, 61, 61, 78, 81, 104, 109, 145, 146, 157, 172, 173, 181, 188, 193, 196, 213, 216, 235, 262, 275, 286, 296, 386, 390, 392, 401, 496, 508], "q = (0, 0, 1/2)": [52, 62, 64, 67, 67, 86, 94, 100, 122, 126, 156, 160, 172, 174, 191, 191, 202, 216, 226, 234, 266, 278, 293, 333, 338, 427, 429, 432, 446, 485], "q = (1/2, 1/2, 0)": [52, 62, 63, 67, 71, 74, 97, 99, 116, 125, 159, 161, 172, 177, 189, 190, 200, 218, 227, 233, 265, 282, 293, 333, 338, 427, 429, 432, 445, 487]}, "dispersion_cm-1": {"(ζ, 0, 0)": {"ζ = 0": [0, 0, 0, 42, 57, 69, 79, 83, 99, 101, 125, 147, 173, 187, 188, 199, 237, 240, 247, 250, 253, 271, 284, 329, 330, 333, 424, 436, 489, 518], "ζ = 1/4*": [30, 38, 61, 65, 73, 79, 85, 91, 101, 114, 123, 143, 173, 188, 192, 205, 220, 226, 231, 243, 256, 260, 294, 325, 349, 356, 414, 425, 493, 516], "ζ = 1/2": [42, 53, 59, 62, 63, 83, 102, 106, 115, 137, 151, 163, 170, 172, 188, 190, 211, 221, 228, 230, 240, 257, 311, 318, 382, 387, 390, 398, 501, 511]}, "(0, ζ, 0)": {"ζ = 0": [0, 0, 0, 42, 57, 69, 79, 89, 101, 101, 124, 147, 174, 187, 194, 219, 237, 240, 243, 247, 258, 284, 285, 289, 330, 333, 429, 442, 481, 518], "ζ = 1/4*": [34, 39, 59, 64, 66, 83, 94, 96, 102, 114, 136, 156, 177, 188, 196, 201, 221, 224, 237, 244, 258, 281, 283, 290, 353, 354, 418, 430, 487, 515], "ζ = 1/2": [45, 49, 61, 61, 78, 81, 104, 109, 145, 146, 157, 172, 173, 181, 188, 193, 196, 213, 216, 235, 262, 275, 286, 296, 386, 390, 392, 401, 496, 508]}, "(0, 0, ζ)": {"ζ = 0": [0, 0, 0, 42, 57, 69, 79, 89, 95, 101, 125, 147, 174, 187, 195, 201, 238, 240, 246, 247, 258, 268, 284, 321, 330, 333, 431, 433, 487, 518], "ζ = 1/4*": [39, 43, 64, 65, 70, 86, 90, 96, 98, 113, 141, 158, 174, 184, 189, 197, 208, 229, 235, 237, 263, 268, 288, 324, 333, 377, 430, 432, 472, 511], "ζ = 1/2": [52, 62, 64, 67, 67, 86, 94, 100, 122, 126, 156, 160, 172, 174, 191, 191, 202, 216, 226, 234, 266, 278, 293, 333, 338, 427, 429, 432, 446, 485]}}, "density_of_states": {"bin_width_cm-1": 40, "percent_of_modes": [1, 17, 10, 10, 14, 12, 8, 5, 4, 4, 7, 1, 5], "percent_imaginary": 0.1}, "mean_frequency_cm-1": null, "zero_point_energy_meV_per_atom": null, "vibrational_entropy_J_per_K_mol_atoms": null, "isochoric_heat_capacity_J_per_K_mol_atoms": null}, "ground_state": {"method": "r²SCAN+U", "program": "our DFT code", "energy_above_hull_meV_per_atom": 1, "magnetic_order": "antiferromagnetic"}, "notes_on_the_results": {"notes": ["There are imaginary modes at 1 of the 8 wavevectors that were calculated. The lowest calculated mode is 25i cm⁻¹ at q = (1/2, 1/2, 1/2). It has 56% of its kinetic energy on Ag and 44% on F. F moves furthest. So the crystal would probably distort at 0 K, unless zero-point motion prevents it. Heat can make such a structure stable, which harmonic phonons can't show.", "The optical frequencies at Γ are without the shift of the longitudinal modes, which takes none above the highest.", "The sums over the modes don't count as values, since they need every mode to be real. With every imaginary mode taken as a real one of the same size, the sums over the zone give a mean frequency of 215 cm⁻¹, a zero-point energy of 40.0 meV per atom, and at 298 K an entropy of 30.8 and a heat capacity of 22.3 J/(K·mol of atoms).", "The forces are those of its calculated antiferromagnetic order at 0 K."]}, "run_times": {"this_property": ["Our DFT code, r²SCAN+U single point, 151 runs (spin-polarised): from 29 s (20 atoms, 108 k-points) to 1.9 min (40 atoms, 54 k-points) on 16 vCPUs (AMD EPYC), summing to 3.0 h.", "Our DFT code, PBEsol+U single point (20 atoms, 36 k-points, spin-polarised): 22 s on 4 vCPUs (AMD EPYC).", "Our DFT code, PBEsol+U single point (20 atoms, 150 k-points, spin-polarised): 25 s on 16 vCPUs (AMD EPYC).", "Our DFT code, PBEsol+U relaxation (20 atoms, 36 k-points, spin-polarised, 5 steps): 15 s on 16 vCPUs (AMD EPYC).", "Our DFT code, PBEsol+U single point with band energies, 2 runs (20 atoms, 150 k-points, spin-polarised): 23 s (bands at 14 k-points) and 48 s (bands at 143 k-points) on 16 vCPUs (AMD EPYC).", "Our DFT code, PBEsol+U DFPT permittivity and Born charges with their ground state (20 atoms, 64 k-points, further k-points of its own for the field's response, spin-polarised): 2.8 min on 16 vCPUs (AMD EPYC).", "phonopy, phonon spectrum and thermal properties from given force constants (10 atoms): 6 s on 4 vCPUs (AMD EPYC).", "phonopy, phonon density of states from given force constants (10 atoms): 3 s on 4 vCPUs (AMD EPYC).", "phonopy, phonon dispersion from given force constants (10 atoms): 2 s on 4 vCPUs (AMD EPYC).", "Together these used 49 vCPU-hours."]}}